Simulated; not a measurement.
{"formula": "BaS2", "space_group": "C2/c", "property": "refractive index and optical absorption", "method": {"name": "r²SCAN+rVV10 by independent particles, moved to HSE06's gap, without excitons, local fields, phonons or spin–orbit coupling", "program": "dft", "known_error": "In our tests on 54 crystals with direct gaps over 1.2 eV, it missed the refractive index measured below the gap by 3% on average, while Abbe numbers were about a quarter too high, and absorption near the edge was often only half the measured."}, "notes": ["Local fields, which are strong in a molecule or a molecular ion, would lower the index most along its bonds, and can halve the birefringence.", "The onsets share the error of HSE06's gap. In our tests on 150 semiconductors to which it gave 1 to 4 eV, HSE06 missed the measured gap by 0.3 eV on average, and was up to about 1 eV too narrow in ionic ones.", "Coordinates of k are in the reciprocal axes of the conventional cell.", "The remaining notes are on the crystal's structure and ground state.", "The gap in r²SCAN+rVV10 is typically 20 to 30% too narrow, by our tests."], "caution": "The crystal's structure or ground state is in some doubt; see the notes after the results.", "structure": {"cell": {"a": 9.304, "b": 4.742, "c": 9.024, "beta": 118.33}, "sites": [["Ba", "4e", 0, 0.1437, 0.25], ["S", "8f", 0.1612, 0.353, 0.0221]], "relaxed_in": "r²SCAN+rVV10", "starting_structure": "a measured one from the Crystallography Open Database"}, "values": {"refractive_index_at_long_wavelengths": 2.17, "electronic_permittivity": 4.71, "refractive_index_at_589_nm": 2.28, "refractive_index_at_589_nm_by_polarisation": {"perpendicular to the ab plane": 2.1, "along b": 2.2, "along a": 2.51}, "birefringence_at_long_wavelengths": 0.341, "birefringence_at_589_nm": 0.418, "abbe_number": null, "onset_of_direct_absorption_at_1_per_μm_eV": 2.93, "onset_above_band_gap_eV": 0.22, "onset_of_direct_absorption_at_10_per_μm_eV": 3.22, "direct_absorption_at_589_nm_per_μm": 0, "efficiency_of_an_ideal_solar_cell_0.5_μm_thick_by_direct_absorption_percent": 4.9}, "measured": ["The measured optical gap is 2.7 ± 0.1 eV, taken as an indirect gap, at room temperature, from a Tauc plot of transmittance, on a polycrystalline film, taken here to be of the form with space group C2/c (Jamshaid et al., Materials Advances, 2026).", "A measured optical gap includes the effect of vibrations, which usually narrow it, by as much as 1 eV in the widest gaps. The exciton's binding lowers it too, and only some calculations include that. It can lie above a calculated one where the gap is indirect or forbidden, or where it is read from a Tauc plot, which depends on the kind of transition that is assumed."], "ground_state": {"method": "r²SCAN+rVV10", "program": "dft", "energy_above_hull_meV_per_atom": 6, "magnetic_order": "none"}, "notes_on_the_results": {"notes": ["Every transition is moved up by 0.78 eV, which makes the least direct gap 2.74 eV, as in HSE06. The band gap in HSE06 is 2.71 eV, and without phonons nothing is absorbed between the two.", "The transition across r²SCAN+rVV10's least direct gap, at the zone-boundary point k = (0.5, 0.5, −0.5), is weak: its Kane energy 2|p|²/m is 0.01 eV, as a mean over polarisations. The first transition at that point whose mean Kane energy is 1 eV or more lies 2.25 eV higher.", "Some polarisation reaches 1 per μm at 2.89 eV, and at 3.10 eV all of them do, a spread of 0.21 eV.", "Up to 10 eV, the mean ε₂, smoothed, has peaks of 2.2 at 3.3 eV, 1.2 at 3.9 eV and 11 at 6.0 eV.", "The mean index rises by 0.1006 from 656 to 486 nm, for an Abbe number of 12.7, which doesn't count, since the crystal absorbs at or near those wavelengths.", "Sunlight (AM1.5G) offers 3.9 mA/cm² above the band gap of 2.71 eV, of which a film 500 nm thick on a mirror, with no reflection at its front, absorbs 2.2. With only the radiative loss of a perfect absorber with that gap, a film's efficiency would be 4.9%.", "The remaining notes are on the crystal's structure and ground state.", "Learned potentials relaxed some other structures of this formula and put them higher, and DFT didn't calculate them, so one may still be lower."]}, "run_times": {"this_property": ["HSE06 single point with band energies (6 atoms, 64 k-points, bands at 2 k-points): 32 s on 16 vCPUs (AMD EPYC).", "r²SCAN+rVV10 single point with independent-particle optics, 2 runs (6 atoms, 108 k-points): 10 s (1 k-point for the optics, 22 empty bands) and 3.7 min (42 empty bands) on 4 vCPUs (AMD EPYC).", "Together these used 24 vCPU-minutes."]}}